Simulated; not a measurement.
{"formula": "SrSi2O5", "space_group": "Cmce", "property": "barrier to an ion's migration", "of": {"ion": "Sr", "charge": 2, "mechanism": "vacancy", "path": "the easiest"}, "method": {"name": "HSE06 in a supercell, on paths from nudged elastic bands in the learned potential PET-MAD", "program": "The DFT code, with UPET 0.3.1 and ASE 3.30 for the paths", "known_error": "In our tests on 21 barriers of charged defects in insulators, nearly all of them vacancies, HSE06 missed the measured one by 0.16 eV on average and was too low in 17, where r²SCAN missed by 0.13 eV."}, "notes": ["The barrier is the least energy, above the lowest form of one isolated vacancy, at which the hops that were found join into an endless path. The energy to make the vacancy, its binding to other defects, and zero-point motion are left out.", "The supercell has 96 atoms and repeats every 9.1 Å, with the crystal's lattice held. The vacancy is made by removing Sr²⁺, against a uniform background charge, so no polaron goes with it. The lattice is r²SCAN's, and HSE06's own could give another barrier. The potential has no notion of charge, so its own energies may be those of another charge.", "The potential's own figures and the size corrections come from structures that the learned potential PET-MAD relaxed and DFT didn't. The potential was trained on r²SCAN, and has no notion of charge.", "Each energy has its own size correction, for the strain between the defect and its periodic copies, which the potential finds in a cell of 288 atoms. By a sum over point charges, the charge's interaction with its copies makes the barrier too high by about 0.7 eV divided by the static permittivity, which wasn't calculated.", "HSE06 samples the supercell's whole zone with one special k-point.", "The search follows a limited number of forms and hops, and can miss a lower path.", "Fixed settings of the search for hops, unless a run says otherwise: BFGS relaxes the defect's forms to 0.015 eV/Å or for 150 steps, whichever comes first. Each hop is first relaxed halfway along, in up to 5 of the roomiest ways past the atoms in between. Only hops that may bear on a barrier, and a few more, get a band, by one of those ways. Another way gets one only if its middle lies below that band's top, so a lower way can be missed. A band starts with 5 to 9 images between its ends, and has springs of 1 eV/Å² and the improved tangent. FIRE moves it to 0.3 eV/Å or for 25 steps, and then, with its top image climbing and looser limits for the others, to 0.04 eV/Å or for 80 steps. A band that passes a resting place is split there. A top image that hasn't settled is then moved on its own, by BFGS. A hop is given up if its ends relax to other places, if over 0.12 eV/Å is left on its top image, or if an atom jumps over 2.2 Å between images. In a larger cell BFGS relaxes each form and saddle to 0.01 eV/Å or for 110 steps, with a saddle kept from moving along its unstable mode, or along its band if none is found. It counts as lost there if its fastest atom's distance to one of its 4 nearest neighbours changes by over 0.3 Å. Any band still running 120 minutes into the search is stopped, and so is any relaxation at 180 minutes.", "Fixed settings of the denser bands in PET-MAD: up to 12 hops that still have no saddle, and may decide the easiest path or the barrier that was asked for, get such bands from two starts, and keep the lower. Those have 7 to 35 images between their ends, whatever number the run has set, and springs of 5 eV/Å². FIRE moves them whole for up to 250 steps, and only then do their top images climb, by BFGS. They are given up 220 minutes into the search, and in this potential the search's other two limits on time are 180 minutes longer than usual.", "Fixed settings of DFT's correction of a hop: it takes up to 10 quasi-Newton steps, which start from the potential's force constants and move no atom over 0.2 Å. They end once the next is predicted to change the energy by under 0.02 eV, or 0.06 after the last that is allowed, and that change is added. A saddle whose first forces reach 0.15 eV/Å (rms) is also tested by a step off it, if any step is left. HSE06 takes its own such steps after the semilocal functional's, from that one's geometry and force constants wherever it has settled the cell.", "The remaining notes are on the crystal's structure and ground state.", "The gap in r²SCAN is typically 20 to 30% too narrow, by our tests."], "caution": "The crystal's structure or ground state is in some doubt; see the notes after the results.", "structure": {"cell": {"a": 5.242, "b": 9.29, "c": 13.467}, "sites": [["Sr", "8f", 0, 0.1591, 0.0836], ["Si", "8f", 0, 0.008, 0.6381], ["Si", "8f", 0, 0.1764, 0.8172], ["O", "8e", 0.25, 0.2515, 0.25], ["O", "8f", 0, 0.0144, 0.7569], ["O", "8f", 0, 0.1626, 0.3977], ["O", "16g", 0.2455, 0.0924, 0.9066]], "relaxed_in": "r²SCAN", "starting_structure": "a measured one from the Crystallography Open Database"}, "values": {"barrier_eV": 2.5, "path_crosses_the_crystal": "in the ab plane", "hops_calculated_in_DFT": [{"between": "two Sr sites", "length_Å": 3.85, "saddle_above_the_lowest_form_eV": 2.5}], "neighbours_of_the_moving_ion": {"at_the_limiting_saddle": "4 O at 2.26 to 2.30 Å and 6 Si at 3.12 to 3.35 Å", "nearest_other_atom_there": "O at 3.24 Å", "nearest_O_there_had_they_not_moved": "1.93 to 2.07 Å", "nearest_O_when_it_is_on_its_lattice_site": "12 at 2.63 to 3.00 Å"}, "size_correction_in_the_barrier_eV": -0.03, "by_the_learned_potential_alone": {"barrier_eV": 2.84, "energies_along_the_limiting_hop_without_size_correction_eV": [0.0, 0.15, 0.86, 2.07, 2.87, 2.07, 0.88, 0.16, 0.01], "limiting_hop_bows_by_Å": 0.0}}, "ground_state": {"method": "r²SCAN", "program": "dft", "energy_above_hull_meV_per_atom": 117, "magnetic_order": "none"}, "notes_on_the_results": {"notes": ["The path that was followed crosses the crystal along a. With other hops, which only the potential followed here and puts no higher than the limiting one, a path crosses the crystal in the ab plane.", "For comparison, r²SCAN by the DFT code puts the limiting saddle 2.69 eV above the same form of the vacancy, with the same correction for the cell's size, where HSE06 has 2.50.", "On the vacancy as r²SCAN had relaxed it, HSE06 found forces of 0.08 eV/Å (rms), and took 1 step, which moved atoms by up to 0.03 Å. On the saddle as r²SCAN had relaxed it, HSE06 found forces of 0.08 eV/Å (rms), and took 1 step, which moved atoms by up to 0.03 Å.", "Of 5 candidate hops, the potential has a finished band for 2. The search dropped 3 of the 5 beforehand, for lying over about 5 eV halfway or for sliding to another resting place. With no correction for the cell's size, it has the limiting hop's top at 2.87 eV. The lowest hop that this calculation left to the potential is one of 3.72 Å along ⟨021⟩, with its top at 2.55 eV.", "In the supercell the potential has 2.87 eV for the saddle that limits its own easiest path, and on the same structures, with no atom moved, a second potential, PET-OMat, has 2.74 eV.", "The remaining notes are on the crystal's structure and ground state.", "Learned potentials relaxed some other structures of this formula and put them higher, and DFT didn't calculate them, so one may still be lower."]}, "run_times": {"this_property": ["HSE06 single point, 5 runs: from 10 s (32 atoms, 12 k-points) to 38 s (95 atoms, 1 k-point, charged cell) on 16 vCPUs (AMD EPYC), summing to 2.5 min.", "r²SCAN single point, 6 runs: from 10 s (32 atoms, 12 k-points) to 24 s (95 atoms, 1 k-point, charged cell) on 4 vCPUs (AMD EPYC), summing to 2.1 min.", "The learned potential PET-MAD, relaxations and nudged elastic bands for a vacancy's hops, then single points of the smaller cell in PET-OMat (95 atoms, at least 2 paths, minima and saddles relaxed again with 287 atoms): 6.5 min on 16 vCPUs (AMD EPYC).", "The learned potential PET-MAD, finite-difference Hessian to precondition DFT's steps, 2 runs (95 atoms): 76 to 86 s each on 4 vCPUs (Intel Xeon).", "Together these used 2.7 vCPU-hours."]}}